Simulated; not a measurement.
{"property": "core-level binding energies and their shifts (XPS)", "surface": "hydroxylated anatase TiO₂(001), with 4.7 terminal OH per nm²", "species": "IMe (1,3-dimethylimidazol-2-ylidene), adsorbed whole. 1 of its C is bonded to 1 Ti of the surface.", "structure_from": "r²SCAN+rVV10 in our DFT code relaxed it, after a search with a learned potential. It's the lowest structure found in which the adsorbate stays whole, but the search also met a lower product of a reaction. In that functional it lies at -1.53 eV from the clean slab and the free adsorbate.", "series": ["Core levels after adsorption of IMe on hydroxylated crystalline oxides, changing the oxide"], "slab": "The slab was cut from the bulk crystal, with 4 trilayers, of which the lowest 2 are held. Split water has opened every third row of its Ti–O–Ti bridges, at places that were sought with the learned potential PET-MAD and ranked in r²SCAN+rVV10. Its back has the same ending, which is held too. Here its cell has 20 H, 78 O, 36 Ti, 5 C and 2 N in all, on 1.28 nm², which makes 0.78 of the added species per nm². The spacing of the opened rows is this cell's, and the slab leaves out the real clean face's reconstruction. One OH in six gives no hydrogen bond.", "definition": "A binding energy is the energy that takes one electron out of that atom's core shell, with the other electrons relaxed and the nuclei held, as in the main line of an X-ray photoelectron spectrum (XPS). It counts from the clean face's vacuum level, with the substrate's own lines held where they are on the clean face, as spectra are aligned in practice. A measured spectrum counts from the sample's Fermi level, and so lies several eV lower, so it's the distances between the lines here, the substrate's included, that compare with one. A shift is this line less the other, so that a positive one is a higher binding energy. Its initial-state part is the change in the depth of the shell's Kohn–Sham level without a hole, and its final-state part is the rest, which is negative where the hole is better screened. Satellites, multiplets and vibrations are left out.", "method": "Plane-wave PAW DFT in VASP 6.6.1, in r²SCAN, HSE06 and PBEsol, all on that one structure, with a cutoff of 450 eV, real-space projectors, Gaussian smearing of 0.05 eV, a shifted 2×2 mesh, and the Coulomb kernel cut off across the vacuum. The PAW files are H, O, Ti_sv, C and N_GW. Each energy is the difference of two self-consistent total energies, with and without the hole (ΔSCF). The hole is spherical and has no spin, and the rest of the core is frozen. The runs have no spin. The electron leaves the slab. Our own classical correction turns the thin slab, with a hole in every cell, into a thick solid with one hole. It treats the hole as a charge in a layered dielectric (after Komsa and Pasquarello, Phys. Rev. Lett. 110, 095505, 2013), whose permittivity is the slab's own answer to a field in r²SCAN. With a hole the bands' fillings are held, with few or no empty bands, so VASP's warnings of too few bands and of their order are expected. The energy is minimised until a step gains under 3 meV, or for at most 16 steps (twice, if those still gain over 30), in PBEsol from the ground state's orbitals, and then in each other functional from the last one's. That aims at the state which grows out of the ground state, though where the hole pulls an empty level down, electrons can drift into it. HSE06 took one point of that mesh, plus r²SCAN's change from there to the whole mesh. Charges are Bader's, from critic2, and count the hole's own. They're only a rough guide to a shift, since a hole makes its atom's basin swell, and the border between two atoms of one element moves easily. So a species' gain of Bader electrons overstates what the hole draws from the slab, most of all where its atom is bonded to the surface. A bond here is a distance within about 0.4 Å of the sum of two covalent radii.", "scale": "The calculation gives only differences, so each functional is made to match one measured line of each element, which no shift depends on: C 1s at 290.84 eV in CH4 gas (as given by Wang and Chong, 2025); N 1s at 405.52 eV in NH3 gas (as given by Jana and Herbert, 2023); Ti 2p3/2 at 453.8 eV from the Fermi level in titanium (as given by the X-Ray Data Booklet), with HSE06 made to match r²SCAN on TiCl4 gas instead; O 1s at 539.9 eV in H2O gas (as given by Ozaki et al., 2016). ", "known_errors": "Our lab check was on OH, water and small molecules on oxides, half of them on TiO₂. r²SCAN missed 14 measured shifts between two lines of one element in one sample by 0.30 eV on average, or 11% of their mean size (HSE06 by 0.31 eV and PBEsol by 0.29 eV), and by 1.1 at most, and had the right sign in 14 of the 14 of 0.2 eV or more. It missed 4 distances between lines of unlike elements by 0.34 eV on average, or 0.16% (HSE06 by 0.26 eV and PBEsol by 0.53 eV), and by 0.5 at most. That met our own marks. A transition metal's own line in a compound is less sure: r²SCAN missed 6 measured shifts of Ti, Cr, Fe and Co between gases by 0.45 eV on average, or 18% (HSE06 by 0.30 eV). The scale of Ti is set in a metallic crystal, and carries over to other materials less well. On such scales r²SCAN's binding energies of gases were off from measurements by -0.1 to +0.1 eV for Sn, -1.2 to -0.3 eV for Ti, -1.1 to -0.3 eV for Cr, +0.3 to +0.4 eV for Fe and +0.2 to +0.9 eV for Co (at most 0.3%), and no other element was tested. A distance between such a line and another element's has that error too, and shifts between like compounds should be surer. On the molecules by which we chose the PAW files, r²SCAN's shifts differed on average from those of all-electron PySCF, whose whole core relaxes, by 0.05 eV for C (1%; 10 molecules; 0.03 eV in the final-state part alone), 0.04 eV for N (1%; 8 molecules; 0.02 eV in the final-state part alone), 0.09 eV for Ti (3%; 3 molecules; 0.10 eV in the final-state part alone) and 0.03 eV for O (2%; 8 molecules; 0.05 eV in the final-state part alone). In tests on a few insulators and semiconductors, a line moved by 0.03 eV on average and 0.16 at most with the holes twice as far apart, at the same coverage (21 holes, in PBEsol); by 0.03 eV on average and 0.10 at most with a thicker slab (9 holes, in PBEsol); by 0.01 eV on average and 0.08 at most with a finer k-mesh (15 holes, in PBEsol); by 0.03 eV on average and 0.13 at most with a cutoff of 600 eV and exact projectors (9 holes, in r²SCAN). Between our thin slabs of one compound, the distance of the substrate's own lines from each other varies by up to about 0.4 eV (0.7 in SrTiO₃). No shift of a surface species from a free molecule was checked against measurements, and such a one also has the error of the face's vacuum level. The lines are for this coverage, and include the field of the species in the other cells. In three PBEsol tests outside metals, a quarter of the coverage moved a line by 0.14 to 0.37 eV, or 14 to 27% of the species' change to the vacuum level. A line also depends on its structure: bonds 0.02 Å shorter moved one molecule's Hf 4f by 0.22 eV.", "substrate": {"about": "Its own lines are of a hole on one atom near the clean slab's middle, which is only 5 Å under its outermost atoms, moved by their initial-state shifts to the mean of that element's atoms there.", "binding_energy_eV": {"Ti 2p3/2": {"r²SCAN": 463.5, "HSE06": 463.84, "PBEsol": 463.03}, "O 1s": {"r²SCAN": 535.65, "HSE06": 535.76, "PBEsol": 535.69}}, "standard_deviation_of_those_atoms'_levels_in_r²SCAN_eV": {"Ti": 0.06, "O": 0.12}, "electronic_permittivity_in_the_slab's_middle_in_r²SCAN": 5.7, "change_of_the_vacuum_level_from_the_clean_face's_in_r²SCAN_eV": -1.21}, "lines": [{"line": "C 1s", "atom": "C1", "which_is": "C in IMe, bonded to 2 N, and to Ti of the surface", "atoms_like_it_with_itself": 1, "bond_lengths_ang": {"N": [1.36, 1.36], "surface Ti": [2.29]}, "height_over_the_clean_face's_outermost_heavy_atom_ang": 0.8, "binding_energy_eV": {"r²SCAN": 291.03, "HSE06": 291.27, "PBEsol": 291.08}, "shifts": [{"from": "free IMe's C bonded to 2 N", "eV": {"r²SCAN": 0.98, "HSE06": 1.03, "PBEsol": 0.89}, "initial-state_part_in_r²SCAN_eV": 2.49, "final-state_part_in_r²SCAN_eV": -1.51}], "in_r²SCAN": {"bader_charge_without_and_with_the_hole_e": [0.77, -0.09], "species'_gain_of_bader_electrons_with_the_hole": 0.23, "correction_for_the_hole's_images_already_included_eV": 2.86}}, {"line": "N 1s", "atom": "N2", "which_is": "N in IMe, bonded to 3 C", "atoms_like_it_with_itself": 2, "bond_lengths_ang": {"C": [1.36, 1.37, 1.46]}, "height_over_the_clean_face's_outermost_heavy_atom_ang": 1.7, "binding_energy_eV": {"r²SCAN": 406.41, "HSE06": 406.51, "PBEsol": 406.46}, "shifts": [{"from": "free IMe's N bonded to 3 C", "eV": {"r²SCAN": 0.61, "HSE06": 0.67, "PBEsol": 0.5}, "initial-state_part_in_r²SCAN_eV": 1.88, "final-state_part_in_r²SCAN_eV": -1.27}], "in_r²SCAN": {"bader_charge_without_and_with_the_hole_e": [-1.33, -1.22], "species'_gain_of_bader_electrons_with_the_hole": 0.17, "correction_for_the_hole's_images_already_included_eV": 2.88}}, {"line": "C 1s", "atom": "C3", "which_is": "C in IMe, bonded to 3 H and N", "atoms_like_it_with_itself": 2, "bond_lengths_ang": {"H": [1.08, 1.09, 1.09], "N": [1.46]}, "height_over_the_clean_face's_outermost_heavy_atom_ang": 1.3, "binding_energy_eV": {"r²SCAN": 291.4, "HSE06": 291.46, "PBEsol": 291.31}, "shifts": [{"from": "free IMe's C bonded to 3 H and N", "eV": {"r²SCAN": -0.35, "HSE06": -0.31, "PBEsol": -0.43}, "initial-state_part_in_r²SCAN_eV": 0.94, "final-state_part_in_r²SCAN_eV": -1.29}], "in_r²SCAN": {"bader_charge_without_and_with_the_hole_e": [0.35, -0.75], "species'_gain_of_bader_electrons_with_the_hole": 0.12, "range_of_the_like_atoms'_initial-state_shifts_from_this_one_eV": [0.0, 0.07], "correction_for_the_hole's_images_already_included_eV": 2.81}}, {"line": "C 1s", "atom": "C4", "which_is": "C in IMe, bonded to H, C and N", "atoms_like_it_with_itself": 2, "bond_lengths_ang": {"H": [1.08], "C": [1.35], "N": [1.37]}, "height_over_the_clean_face's_outermost_heavy_atom_ang": 3.0, "binding_energy_eV": {"r²SCAN": 291.4, "HSE06": 291.51, "PBEsol": 291.4}, "shifts": [{"from": "free IMe's C bonded to H, C and N", "eV": {"r²SCAN": 0.51, "HSE06": 0.56, "PBEsol": 0.43}, "initial-state_part_in_r²SCAN_eV": 1.61, "final-state_part_in_r²SCAN_eV": -1.1}], "in_r²SCAN": {"bader_charge_without_and_with_the_hole_e": [0.4, -0.77], "species'_gain_of_bader_electrons_with_the_hole": 0.16, "correction_for_the_hole's_images_already_included_eV": 3.0}}, {"line": "Ti 2p3/2", "atom": "Ti5", "which_is": "surface Ti bonded to 5 O, and to C of the species", "atoms_like_it_with_itself": 1, "bond_lengths_ang": {"O": [1.83, 1.88, 1.93, 1.94, 2.12], "species C": [2.29]}, "height_over_the_clean_face's_outermost_heavy_atom_ang": -1.5, "binding_energy_eV": {"r²SCAN": 463.32, "HSE06": 463.59, "PBEsol": 462.89}, "shifts": [{"from": "the substrate's own line", "eV": {"r²SCAN": -0.18, "HSE06": -0.25, "PBEsol": -0.14}, "initial-state_part_in_r²SCAN_eV": -0.25, "final-state_part_in_r²SCAN_eV": 0.07}], "in_r²SCAN": {"bader_charge_without_and_with_the_hole_e": [2.31, 2.08], "correction_for_the_hole's_images_already_included_eV": 2.5}}], "agreement_of_the_functionals": {"shifts_whose_sign_they_agree_on": 5, "shifts_whose_sign_they_disagree_on": 0, "their_mean_span": "0.13 eV, or 25% of the shifts' mean size"}, "clean_face's_top_atoms'_binding_energies_in_r²SCAN_eV": ["Ti bonded to 5 O, 1.7 Å deep: 463.21"], "structure": {"about": "In Å, with z along the outward normal. The atoms with lines are numbered, and the rest of the species and the slab's nearest atoms follow.", "cell_ang": [[11.325, 0.0, 0.0], [0.0, 11.325, 0.0], [0.0, 0.0, 25.0]], "atoms": ["C1 0.00 0.00 0.00", "N2 -0.70 -0.80 0.85", "C3 -1.59 -1.90 0.49", "C4 0.42 0.55 2.15", "Ti5 0.01 -0.07 -2.29", "C -0.46 -0.47 2.16", "N 0.69 0.83 0.83", "C 1.62 1.87 0.44", "H -2.02 -1.72 -0.49", "H -1.03 -2.84 0.47", "H -2.39 -1.96 1.22", "H -0.93 -1.00 2.97", "H 0.88 1.10 2.95", "H 1.16 2.86 0.56", "H 2.51 1.80 1.06", "H 1.91 1.73 -0.59", "O 0.02 -1.86 -1.93", "O -0.06 1.80 -2.03", "O 1.86 -0.02 -2.81", "O -1.85 -0.09 -2.83", "O 0.01 -0.05 -4.41", "O -3.81 -1.72 -1.81", "O 3.78 1.63 -1.79", "O -0.22 4.37 -0.78", "O 0.30 -4.46 -0.87", "H -1.12 4.34 -0.42", "O 1.89 3.72 -2.76", "Ti 3.80 3.34 -2.35", "Ti -3.77 -3.44 -2.32", "O -1.87 -3.74 -2.79", "Ti 1.82 -0.04 -4.80", "H 0.13 -5.44 -0.75", "Ti -1.81 -0.04 -4.81", "Ti 0.04 -3.54 -2.40", "O -3.70 -4.37 -0.81", "Ti 0.00 3.47 -2.42", "Ti -3.76 -0.05 -2.56", "Ti 3.77 -0.04 -2.55", "O 3.99 4.32 -0.87"]}, "run_times": ["the ground state of a slab in VASP, in PBEsol and then r²SCAN, with its answer to a field (141 atoms): 2,023 s on 16 vCPUs (Intel Xeon).", "the ground state of a slab in VASP, in PBEsol and then r²SCAN and then HSE06 (141 atoms): 4,221 s on 16 vCPUs (AMD EPYC).", "a core hole of a slab in VASP, in PBEsol and then r²SCAN, 5 runs (141 atoms): 667 to 1,022 s each on 16 vCPUs (Intel Xeon).", "a core hole of a slab in VASP, in PBEsol and then r²SCAN and then HSE06, 5 runs (141 atoms): 2,020 to 5,343 s each on 16 vCPUs (AMD EPYC, Intel Xeon)."]}